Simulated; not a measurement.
{"series": "Scattering at the faces of Rh (fcc), flat and bare", "what_changes": "the face", "about": "These values are gathered from the members' own records, and the series may have further members that aren't given here. A pair of members is compared in the methods that have both. The methods disagree on it if two put it in opposite orders, each by more than any stated margin, and it's otherwise too close to tell if one is within that margin. Signs are counted likewise. A percentage is null where the mean size is within the margin. Agreement between methods doesn't show that they're right.", "quantities": [{"quantity": "drift_lost", "methods_and_checks": ["Plane-wave PAW DFT in the DFT code gave the probabilities with which the face reflects each Bloch state at the Fermi level of a half-infinite crystal into each other one. Boltzmann's equation then gave what that costs a current along the face, with the crystal's own band velocities and one mean free path for all states. Nothing is fitted. Each face is flat, and was relaxed in r²SCAN in its smallest repeat. All methods share those structures. Faces and their endings were chosen by their geometry, and not by their energies. drift_lost is 0 for a face that keeps every electron's velocity along it, and 1 for a diffuse one, and it passes 1 where electrons are turned back. One minus it is the specularity that gives a thick film the same resistivity under Fuchs' boundary condition on this crystal's own Fermi surface. That isn't the one that the free-electron formula would fit, nor the share that keeps its wavevector. The added resistivity times the thickness is for one such face on a film that is much thicker than the mean free path, and doesn't depend on that path. Both are means over the current's directions in the face, unless one is named. A point defect's cross-section is the rise in drift_lost over the flat bare face's, times the area for each defect. The atoms are frozen. Left out are roughness on scales beyond the cell, any conduction by surface states or by a covering layer itself, collisions while an electron lingers at the face, and a thin film's own quantised bands. This method missed its lab check. The main method differed from 14 measured rises in resistivity of thin single-crystal films, of 6 elemental metals, by a factor of 1.8 on average (all too low), with a guessed roughness or cover and the other face diffuse. In the one magnet it was over fourfold too low. It differed from 12 measured effects of covering or roughening a face by a factor of 2.0 on average, and on differences between one metal's covers did hardly better than predicting none. Nearly all of those measurements are from one laboratory. No compound has a firm check. Earlier calculations of scattering at faces missed too. For adsorbates in eight small cells, a cutoff of 570 eV, a thicker slab and a denser self-consistent mesh each moved drift_lost by at most 1.5%, four times the summed k-points by at most 3% (but one bare face's by 7%), and a deeper and finer relaxation by at most 6%. Cells 1.5 times as wide moved it by at most 3% for four rough faces and by +13% for an oxidised one, and raised four lone adsorbates' cross-sections by 0 to 23%. A smearing of 0.2 eV can itself change a face's reflections. Quantum wave packets, in tight-binding models fitted to DFT, were run on wide unrelaxed films 4 to 10 nm thick, with a lifetime of 15 fs. Their rise over the bulk's resistivity was the following multiple of this model's for the same finite film: 1.07 to 1.4 for rough Cu(111) and Cu(100), 1.4 to 1.6 for rough Rh(111), 1.6 to 2.4 for rough Mo(100), 0.8 to 0.9 for flat Cu(111), 1.2 to 1.3 for flat Rh(111), and 1.6 to 1.9 for flat Mo(100). On flat Cu(100) they gave a rise of 2 to 4%, where this model gives under 0.5%."], "members": [{"member": "Rh(111)", "r²SCAN": 0.642, "PBEsol": 0.63, "LAK": 0.66}, {"member": "Rh(100)", "r²SCAN": 0.425, "PBEsol": 0.399, "LAK": 0.456}, {"member": "Rh(110)", "r²SCAN": 0.519, "PBEsol": 0.512, "LAK": 0.536}, {"member": "Rh(331)", "r²SCAN": 0.873, "PBEsol": 0.853, "LAK": 0.9}, {"member": "Rh(210)", "r²SCAN": 0.884, "PBEsol": 0.874, "LAK": 0.902}, {"member": "Rh(211)", "r²SCAN": 0.803, "PBEsol": 0.778, "LAK": 0.828}, {"member": "Rh(511)", "r²SCAN": 0.766, "PBEsol": 0.755, "LAK": 0.79}, {"member": "Rh(221)", "r²SCAN": 0.817, "PBEsol": 0.795, "LAK": 0.851}, {"member": "Rh(310)", "r²SCAN": 0.841, "PBEsol": 0.839, "LAK": 0.843}, {"member": "Rh(322)", "r²SCAN": 0.817, "PBEsol": 0.802, "LAK": 0.833}], "agreement": {"margin": 0.02, "all methods": {"on_each_member's_sign": {"agree": 10, "disagree": 0}, "on_each_pair's_order": {"agree": 37, "disagree": 0, "too_close_to_tell": 8}}, "PBEsol against r²SCAN": {"on_each_member's_sign": {"agree": 10, "disagree": 0}, "on_each_pair's_order": {"agree": 40, "disagree": 0, "too_close_to_tell": 5}, "mean_difference": -0.015, "mean_absolute_difference_as_percent_of_the_mean_size": 2.0, "mean_absolute_difference_in_changes_between_members_as_percent_of_their_mean_size": 5.6}, "LAK against r²SCAN": {"on_each_member's_sign": {"agree": 10, "disagree": 0}, "on_each_pair's_order": {"agree": 38, "disagree": 0, "too_close_to_tell": 7}, "mean_difference": 0.0212, "mean_absolute_difference_as_percent_of_the_mean_size": 2.9, "mean_absolute_difference_in_changes_between_members_as_percent_of_their_mean_size": 6.0}}}, {"quantity": "one face's added resistivity times the film's thickness, in µΩ cm nm", "methods_and_checks": ["Plane-wave PAW DFT in the DFT code gave the probabilities with which the face reflects each Bloch state at the Fermi level of a half-infinite crystal into each other one. Boltzmann's equation then gave what that costs a current along the face, with the crystal's own band velocities and one mean free path for all states. Nothing is fitted. Each face is flat, and was relaxed in r²SCAN in its smallest repeat. All methods share those structures. Faces and their endings were chosen by their geometry, and not by their energies. drift_lost is 0 for a face that keeps every electron's velocity along it, and 1 for a diffuse one, and it passes 1 where electrons are turned back. One minus it is the specularity that gives a thick film the same resistivity under Fuchs' boundary condition on this crystal's own Fermi surface. That isn't the one that the free-electron formula would fit, nor the share that keeps its wavevector. The added resistivity times the thickness is for one such face on a film that is much thicker than the mean free path, and doesn't depend on that path. Both are means over the current's directions in the face, unless one is named. A point defect's cross-section is the rise in drift_lost over the flat bare face's, times the area for each defect. The atoms are frozen. Left out are roughness on scales beyond the cell, any conduction by surface states or by a covering layer itself, collisions while an electron lingers at the face, and a thin film's own quantised bands. This method missed its lab check. The main method differed from 14 measured rises in resistivity of thin single-crystal films, of 6 elemental metals, by a factor of 1.8 on average (all too low), with a guessed roughness or cover and the other face diffuse. In the one magnet it was over fourfold too low. It differed from 12 measured effects of covering or roughening a face by a factor of 2.0 on average, and on differences between one metal's covers did hardly better than predicting none. Nearly all of those measurements are from one laboratory. No compound has a firm check. Earlier calculations of scattering at faces missed too. For adsorbates in eight small cells, a cutoff of 570 eV, a thicker slab and a denser self-consistent mesh each moved drift_lost by at most 1.5%, four times the summed k-points by at most 3% (but one bare face's by 7%), and a deeper and finer relaxation by at most 6%. Cells 1.5 times as wide moved it by at most 3% for four rough faces and by +13% for an oxidised one, and raised four lone adsorbates' cross-sections by 0 to 23%. A smearing of 0.2 eV can itself change a face's reflections. Quantum wave packets, in tight-binding models fitted to DFT, were run on wide unrelaxed films 4 to 10 nm thick, with a lifetime of 15 fs. Their rise over the bulk's resistivity was the following multiple of this model's for the same finite film: 1.07 to 1.4 for rough Cu(111) and Cu(100), 1.4 to 1.6 for rough Rh(111), 1.6 to 2.4 for rough Mo(100), 0.8 to 0.9 for flat Cu(111), 1.2 to 1.3 for flat Rh(111), and 1.6 to 1.9 for flat Mo(100). On flat Cu(100) they gave a rise of 2 to 4%, where this model gives under 0.5%."], "members": [{"member": "Rh(111)", "r²SCAN": 3.33, "PBEsol": 3.29, "LAK": 3.42}, {"member": "Rh(100)", "r²SCAN": 2.83, "PBEsol": 2.67, "LAK": 3.01}, {"member": "Rh(110)", "r²SCAN": 3.1, "PBEsol": 3.07, "LAK": 3.19}, {"member": "Rh(331)", "r²SCAN": 5.01, "PBEsol": 4.92, "LAK": 5.13}, {"member": "Rh(210)", "r²SCAN": 5.56, "PBEsol": 5.54, "LAK": 5.64}, {"member": "Rh(211)", "r²SCAN": 4.73, "PBEsol": 4.62, "LAK": 4.84}, {"member": "Rh(511)", "r²SCAN": 4.99, "PBEsol": 4.95, "LAK": 5.11}, {"member": "Rh(221)", "r²SCAN": 4.51, "PBEsol": 4.42, "LAK": 4.66}, {"member": "Rh(310)", "r²SCAN": 5.42, "PBEsol": 5.45, "LAK": 5.39}, {"member": "Rh(322)", "r²SCAN": 4.46, "PBEsol": 4.42, "LAK": 4.52}], "agreement": {"margin": 0.3, "all methods": {"on_each_member's_sign": {"agree": 10, "disagree": 0}, "on_each_pair's_order": {"agree": 34, "disagree": 0, "too_close_to_tell": 11}}, "PBEsol against r²SCAN": {"on_each_member's_sign": {"agree": 10, "disagree": 0}, "on_each_pair's_order": {"agree": 36, "disagree": 0, "too_close_to_tell": 9}, "mean_difference": -0.059, "mean_absolute_difference_as_percent_of_the_mean_size": 1.5, "mean_absolute_difference_in_changes_between_members_as_percent_of_their_mean_size": 5.5}, "LAK against r²SCAN": {"on_each_member's_sign": {"agree": 10, "disagree": 0}, "on_each_pair's_order": {"agree": 34, "disagree": 0, "too_close_to_tell": 11}, "mean_difference": 0.097, "mean_absolute_difference_as_percent_of_the_mean_size": 2.3, "mean_absolute_difference_in_changes_between_members_as_percent_of_their_mean_size": 5.5}}}]}